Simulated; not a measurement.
{"formula": "Ag3SnF7", "space_group": "Cm", "property": "effective masses", "method": {"name": "r²SCAN without spin–orbit coupling or phonons, as the bare bands' conductivity masses, averaged over each edge's carriers at 300 K", "program": "The DFT code and BoltzTraP2 26.3.1"}, "notes": ["A carrier's mass is the harmonic mean over directions.", "The distance to the next band is the least at one k-point, among the states within 0.1 eV of the edge.", "A density-of-states mass gives the effective density of states at 300 K, and can lie under the conductivity mass where a band isn't parabolic.", "Spin–orbit coupling on its heavy atoms can change the masses markedly.", "Values are capped at 50 mₑ. A heavier mass is only rough, and the interpolation's noise can make it far too light.", "Coordinates of k are in the reciprocal axes of the conventional cell.", "The remaining notes are on the crystal's structure and ground state.", "r²SCAN puts Cu's and Ag's filled d levels too high, so such a compound's gap is typically 1 to 2 eV too narrow, and can close.", "With spin–orbit coupling a gap in r²SCAN is usually too narrow, so it needn't be nearer the real one than the gap without."], "caution": "Some of these results are doubtful; see the notes after them.", "values": {"electron_mass_mₑ": 0.46, "electron_masses_by_direction_mₑ": {"at 3° from the normal to the bc plane": 0.42, "along b": 0.48, "at 3° from c": 0.5}, "electron_density_of_states_mass_mₑ": 0.46, "effective_density_of_conduction_states_at_300_K_per_cm3": 7.8e+18, "conduction_bottom_at": "Γ", "distance_to_the_next_conduction_band_eV": 4.35, "hole_mass_mₑ": 23, "hole_masses_by_direction_mₑ": {"along a": 13, "along b": 24, "normal to the ab plane": "over 50"}, "hole_density_of_states_mass_mₑ": 20, "effective_density_of_valence_states_at_300_K_per_cm3": 2.2e+21, "valence_top_at": "zone-boundary point k = (1, 0, −0.5)", "distance_to_the_next_valence_band_eV": 0.0}, "structure": {"cell": {"a": 7.939, "b": 7.881, "c": 5.92, "beta": 121.99}, "sites": [["Ag", "2a", 0, 0, 0], ["Ag", "4b", 0.0093, 0.2472, 0.3947], ["Sn", "2a", 0.4781, 0, 0.8682], ["F", "2a", 0.2142, 0, 0.4928], ["F", "2a", 0.3209, 0, 0.038], ["F", "2a", 0.637, 0, 0.6998], ["F", "4b", 0.178, 0.3436, 0.1707], ["F", "4b", 0.4046, 0.2462, 0.734]], "relaxed_in": "r²SCAN", "starting_structure": "a calculated one from the Alexandria database"}, "ground_state": {"method": "r²SCAN", "program": "dft", "energy_above_hull_meV_per_atom": 30, "magnetic_order": "none"}, "notes_on_the_results": {"notes": ["Holes, whose edge lies at the zone-boundary point k = (1, 0, −0.5): 13.1 mₑ along a, 24.1 along b and 90 normal to the ab plane, with a harmonic mean of 23.2. Their density-of-states mass, with all bands and valleys, is 20.0 mₑ. At the edge's own wavevector, the next band lies 0.13 eV lower. Among the states within 0.1 eV of the edge, that vertical distance falls to zero.", "The gap of these bands, 1.41 eV, is well under HSE06's with spin–orbit coupling, 2.77, so their edges may be other states than the real ones, or have other shapes."], "on_the_method": {"known_error": "We have no test on bands as narrow as its holes', whose masses depend strongly on the functional, and whose real carriers often hop as small polarons."}}, "run_times": {"this_property": ["r²SCAN single point with band energies, 2 runs (11 atoms, 60 k-points): 8 s (bands at 1 k-point) and 24 s (bands at 97 k-points) on 4 vCPUs (AMD EPYC).", "r²SCAN single point with band energies, 4 runs (11 atoms, 60 k-points): from 6 s (bands at 153 k-points) to 23 s (bands at 320 k-points) on 16 vCPUs (AMD EPYC), summing to 59 s.", "BoltzTraP2, band interpolation and Boltzmann transport (11 atoms, 7 bands, 509 irreducible k-points): 14 s on 4 vCPUs (AMD EPYC).", "Together these used 19 vCPU-minutes."]}}